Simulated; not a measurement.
{"formula": "MgZn3S4", "space_group": "Pm", "property": "Seebeck coefficient against doping and temperature", "of": {"carriers": "holes"}, "method": {"name": "Boltzmann equation at a constant relaxation time, on HSE06's bands with spin–orbit coupling, as our own script fitted them to its levels and r²SCAN's", "program": "The DFT code and BoltzTraP2 26.3.1", "known_error": "In our only tests with gaps over 1 eV in r²SCAN, on three oxides and TiCoSb, whose gaps reach 2.2 eV, it fell short of all 14 measured coefficients, typically by a third."}, "notes": ["BoltzTraP2 interpolated the bands from 175 k-points that symmetry leaves distinct, and misses further points near the edges by about 1 meV.", "Each mass is that of one parabolic band with as many holes and the same conductivity or Seebeck coefficient.", "The values without an axis are for grains of all orientations side by side. In so low a symmetry the axes are the conductivity's principal ones, which are found anew at each doping and temperature.", "While one sign of carrier conducts, the coefficient depends on how the relaxation time changes with energy, and not on its length. The second set of values has scattering in proportion to the density of states, which in doped crystals missed measurements by more, nearly always falling short, and sometimes had the wrong sign.", "Doping only moves the Fermi level in the static crystal's bands, which is crude at 10²¹ per cm³. Phonon drag and polarons are left out, and whether the crystal can be so doped or so heated isn't calculated.", "The remaining notes are on the crystal's structure and ground state.", "The gap in r²SCAN is typically 20 to 30% too narrow, by our tests."], "caution": "Some of these results are doubtful; see the notes after them.", "values": {"net_doping_per_cm3": [1e+18, 1e+19, 1e+20, 1e+21], "seebeck_coefficient_microvolt_per_K": {"300 K": [564, 369, 191, 73], "600 K": [682, 484, 292, 128], "900 K": [743, 545, 349, 167]}, "seebeck_coefficient_with_scattering_by_density_of_states_microvolt_per_K": {"300 K": [464, 274, 122, 45], "600 K": [596, 400, 215, 84], "900 K": [668, 470, 278, 118]}, "seebeck_coefficient_by_axis_microvolt_per_K": {"best conducting": {"300 K": [551, 356, 183, 72], "600 K": [675, 477, 286, 128], "900 K": [741, 543, 348, 170]}, "second": {"300 K": [569, 373, 192, 72], "600 K": [680, 483, 290, 125], "900 K": [739, 541, 345, 162]}, "third": {"300 K": [581, 385, 203, 76], "600 K": [694, 496, 302, 130], "900 K": [749, 551, 354, 168]}}, "conductivity_over_relaxation_time_1e18_per_ohm_m_s": {"300 K": [0.022, 0.22, 2.1, 21], "600 K": [0.021, 0.21, 2.1, 21], "900 K": [0.021, 0.21, 2.1, 20]}, "conductivity_over_relaxation_time_by_axis_1e18_per_ohm_m_s": {"best conducting": {"300 K": [0.027, 0.27, 2.5, 22], "600 K": [0.024, 0.24, 2.3, 23], "900 K": [0.023, 0.23, 2.3, 22]}, "second": {"300 K": [0.021, 0.21, 2.1, 21], "600 K": [0.021, 0.21, 2.1, 20], "900 K": [0.02, 0.2, 2.0, 20]}, "third": {"300 K": [0.017, 0.17, 1.7, 20], "600 K": [0.018, 0.18, 1.9, 20], "900 K": [0.019, 0.19, 1.9, 19]}}, "fermi_level_below_the_valence_band_top_eV": {"300 K": [-0.09, -0.03, 0.04, 0.18], "600 K": [-0.26, -0.14, -0.01, 0.17], "900 K": [-0.45, -0.27, -0.09, 0.14]}, "conductivity_mass_in_electron_masses": {"300 K": [1.3, 1.3, 1.3, 1.3], "600 K": [1.3, 1.3, 1.3, 1.4], "900 K": [1.4, 1.4, 1.4, 1.4]}, "seebeck_mass_in_electron_masses": {"300 K": [1.7, 1.8, 1.9, 2.5], "600 K": [2.2, 2.2, 2.2, 2.5], "900 K": [2.3, 2.3, 2.3, 2.4]}, "highest_power_factor_over_relaxation_time_1e10_W_per_m_K2_s": {"300 K": 11, "600 K": 34, "900 K": 57}, "doping_at_that_power_factor_per_cm3": {"300 K": 9e+20, "600 K": 1e+21, "900 K": 1e+21}, "seebeck_coefficient_at_that_power_factor_microvolt_per_K": {"300 K": 79, "600 K": 128, "900 K": 167}, "with_a_coefficient_of_at_least_100_microvolt_per_K": {"highest_power_factor_over_relaxation_time_1e10_W_per_m_K2_s": {"300 K": 11}, "doping_at_that_power_factor_per_cm3": {"300 K": 5e+20}, "seebeck_coefficient_at_that_power_factor_microvolt_per_K": {"300 K": 102}}, "gap_of_these_bands_eV": 3.56}, "structure": {"cell": {"a": 6.308, "b": 3.856, "c": 6.694, "beta": 90.03}, "sites": [["Mg", "1a", 0, 0, 0], ["Zn", "1a", 0.4992, 0, 0.6632], ["Zn", "1b", 0.4993, 0.5, 0.17], ["Zn", "1b", 1, 0.5, 0.5004], ["S", "1a", 0.1276, 0, 0.6577], ["S", "1a", 0.6125, 0, 0.9988], ["S", "1b", 0.1301, 0.5, 0.1768], ["S", "1b", 0.6271, 0.5, 0.5006]], "relaxed_in": "r²SCAN", "starting_structure": "a calculated one from the Alexandria database"}, "ground_state": {"method": "r²SCAN", "program": "dft", "energy_above_hull_meV_per_atom": 19, "magnetic_order": "none"}, "notes_on_the_results": {"notes": ["The bands are r²SCAN's, corrected by a fit to HSE06's own levels at 49 k-points. Near the edges the fit misses a point that is left out of it by about 2 meV, on average.", "The bands have a gap of 3.56 eV, against a gap of 2.93 eV in r²SCAN with spin–orbit coupling.", "Within 0.3 eV of their top, the valence bands have maxima at Γ (one valley), at Γ (one valley, 0.03 eV lower) and at Γ (one valley, 0.10 eV lower).", "The highest power factor is sought among the dopings of 10¹⁷ to 10²¹ per cm³ that give the coefficient the carriers' own sign, and leave the Fermi level within 0.5 eV of the gap. At 600 and 900 K it is still rising at one of those limits. At 300 K its coefficient is under 100 μV/K in size, so the carriers' own conduction of heat would leave a poor thermoelectric."]}, "run_times": {"this_property": ["r²SCAN+SOC single point with band energies, 4 runs (8 atoms, 54 k-points): from 8 s (bands at 15 k-points) to 15 s (bands at 78 k-points) on 16 vCPUs (AMD EPYC), summing to 51 s.", "Gaussian-process model of a hybrid's correction to the bands, 3 runs: 2 s each on 4 vCPUs (Intel Xeon), summing to 6 s.", "HSE06+SOC single point with band energies, 2 runs (8 atoms, 45 k-points, light settings): 58 s (bands at 15 k-points) and 59 s (bands at 19 k-points) on 16 vCPUs (AMD EPYC).", "BoltzTraP2, band interpolation and Boltzmann transport (8 atoms, 16 bands, 175 irreducible k-points): 6 s on 4 vCPUs (Intel Xeon).", "BoltzTraP2, band interpolation and search for valleys (8 atoms, 16 bands, 175 irreducible k-points): 3 s on 4 vCPUs (Intel Xeon).", "Together these used 46 vCPU-minutes."]}}